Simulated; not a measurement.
{"formula": "Cu3PSe4", "space_group": "I-42m", "property": "point defect", "of": {"defect": "interstitial Se"}, "method": {"name": "HSE06 supercell at one k-point, with the atoms held where r²SCAN left them after a search in PBEsol, and corrected for its size", "program": "VASP 6.6.1, with our DFT code for the band gap and the permittivities, and pydefect 0.10.1 for the correction"}, "notes": ["Only its likeliest places were calculated, so a lower one may have been missed. Only the nearest neighbours are listed, so longer bonds may be left out.", "The remaining notes are on the crystal's structure and ground state.", "r²SCAN puts Cu's and Ag's filled d levels too high, so such a compound's gap is typically 0.6 to 1.1 eV too narrow, and can close."], "caution": "Some of these results are doubtful; see the notes after them.", "values": {"host_band_gap_eV": 0.95, "stable_charges": [0], "further_charges_may_be_stable": true, "transition_levels": []}, "structure": {"cell": {"a": 5.497, "c": 10.826}, "sites": [["Cu", "2a", 0, 0, 0], ["Cu", "4d", 0, 0.5, 0.25], ["P", "2b", 0, 0, 0.5], ["Se", "8i", 0.239, 0.239, 0.3767]], "relaxed_in": "r²SCAN", "starting_structure": "a calculated one from the Open Quantum Materials Database"}, "ground_state": {"method": "r²SCAN", "program": "our DFT code", "energy_above_hull_meV_per_atom": 0, "magnetic_order": "none"}, "notes_on_the_results": {"notes": ["Charges from 0 to −2 were calculated, in a supercell of 48 atoms whose images lie 10.2 Å apart. There, at one mean-value k-point, away from Γ, VASP relaxed eleven defect structures with PBEsol, and then, with r²SCAN, the best at each charge that the defect held. A relaxation stops, often at its first step in the second functional, once it is predicted to gain under 4 meV more in the first or 8 meV in the second, and that gain is counted. One that runs out of steps may have up to 50 meV left. The size correction (after Kumagai and Oba) uses a static permittivity of 14.1 to 14.2 by axis, from our DFT code's perturbation theory with r²SCAN. That functional gives this crystal a direct gap of only 0.28 eV, so the permittivity is a rough one, from a coarse k-mesh that avoids the points of high symmetry.", "VASP then ran HSE06 on three of the defect's structures and on the perfect cell, with the atoms held. Those are the states that were stable in r²SCAN or might become so, and the hybrid hasn't tested any other charge. The valence-band top is the perfect cell's highest level, moved by r²SCAN's step from its k-point to the true top, and the gap of 1.0 eV is HSE06's by our DFT code.", "The defect is neutral at every Fermi level, with no level found in the gap. No positive state was found to be stable in the gap. No negative state was found to be stable in the gap (though the crossing (0/−1) lies only 0.14 eV inside the conduction band).", "Counting from the valence-band top, the study from r²SCAN's energies, in the same gap, has no level in the gap.", "At a charge of 0, it has 1 P at 2.39 Å, 5 Cu at 2.50 to 2.81 Å and 4 Se at 2.80 to 2.90 Å, and 2 Se atoms have moved 0.7 to 0.8 Å away from it.", "At a charge of 0, HSE06 leaves a force of 0.8 eV/Å, net of any in the perfect cell, on an atom, so that state might gain up to some tenths of an eV by relaxing.", "No run was made at a positive charge, since the search stops where PBEsol shows no level of the defect's own for more holes, so such a state isn't ruled out.", "Another form of this crystal is 4 meV per atom lower, so this one may be unstable to a distortion that this supercell can't hold."], "on_the_method": {"known_error": "This sort of defect wasn't checked systematically, but donors' levels deeper than 0.1 eV were 0.3 eV from measured ones on average, and anion vacancies' 0.5 eV."}}, "run_times": {"this_property": ["Our DFT code, r²SCAN single point (8 atoms, 75 k-points): 7 s on 4 vCPUs (AMD EPYC).", "Our DFT code, HSE06 single point with band energies (8 atoms, 5×5×5 k-mesh, bands at 3 k-points): 78 s on 16 vCPUs (AMD EPYC).", "Our DFT code, HSE06 single point (8 atoms, 5×5×5 k-mesh): 36 s on 16 vCPUs (AMD EPYC).", "Our DFT code, r²SCAN single point with band energies (8 atoms, 147 k-points, bands at 4 k-points): 11 s on 4 vCPUs (AMD EPYC).", "Our DFT code, r²SCAN DFPT permittivity and Born charges with their ground state (8 atoms, 75 k-points): 13 min on 4 vCPUs (AMD EPYC).", "Our DFT code, r²SCAN DFPT Γ-point phonons with their ground state (8 atoms, 75 k-points): 15 min on 16 vCPUs (AMD EPYC).", "pydefect, finite-size charge corrections, 9 runs: 2 to 3 s each on 4 vCPUs, summing to 20 s.", "Its runs, timed or not, include those on the perfect crystal, and the semilocal search for the defect's structures."]}}